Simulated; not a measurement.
{"formula": "Gd3BiO3", "space_group": "C2/m", "property": "band gap and magnetic moments under pressure", "method": {"name": "r²SCAN, from cells of slightly less and more volume with the shape and atoms relaxed, at 0 K", "program": "dft", "known_error": "In our tests of r²SCAN on nine mostly stiff crystals without moments, the gap's dE/d ln V was on average 1.0 eV from the measured one and its dE/dP 7 meV per GPa, though a soft crystal's error per GPa can be many times that, and those tests say nothing of a magnet's slopes."}, "notes": ["The remaining notes are on the crystal's structure and ground state.", "The ground state's band edges weren't searched for again with spin–orbit coupling, so its gap with that may be too wide. The ground state's two gaps alone don't show whether spin–orbit coupling has inverted the bands.", "r²SCAN can choose the wrong magnetic order, or give one to a crystal that really has none."], "caution": "Some of these results are doubtful; see the notes after them.", "structure": {"cell": {"a": 13.318, "b": 3.953, "c": 11.896, "beta": 118.63}, "sites": [["Gd", "4i", 0.1212, 0, 0.4404], ["Gd", "4i", 0.1292, 0, 0.9025], ["Gd", "4i", 0.347, 0, 0.7952], ["Bi", "4i", 0.3799, 0, 0.3195], ["O", "4i", 0.0626, 0, 0.1958], ["O", "4i", 0.3104, 0, 0.5912], ["O", "4i", 0.339, 0, 0.9873]], "relaxed_in": "r²SCAN", "starting_structure": "a calculated one from the Materials Project"}, "values": {"gap_slope_with_pressure_meV_per_GPa": 16.9, "gap_slope_with_log_volume_eV": -1.63, "least_direct_gap_slope_with_log_volume_eV": -1.87, "log_moment_slope_with_log_volume": 0.02, "hydrostatic_bulk_modulus_GPa": 96.1}, "ground_state": {"method": "r²SCAN", "program": "dft", "energy_above_hull_meV_per_atom": 8, "band_gap_eV": 0.58, "band_gap_with_spin_orbit_eV": 0.51, "magnetic_order": "antiferromagnetic"}, "notes_on_the_results": {"notes": ["With 2% less and more volume (steps of 0.02 in ln V), and the shape and atoms relaxed, in the same magnetic order, the pressure changes by +1.99 and −1.85 GPa, which is a bulk modulus of 96.1 GPa. Each 1% of volume changes a by 0.39%, b by 0.18% and c by 0.41%, and the angles too.", "The r²SCAN gap changes by +32 meV when squeezed and by −33 meV when stretched, so dE/d ln V is −1.63 eV and dE/dP is 16.9 meV per GPa.", "The least direct gap changes by +37 meV when squeezed and by −38 meV when stretched, so its dE/d ln V is −1.87 eV and its dE/dP is 19.5 meV per GPa.", "The integral of the spin density's size, which is 3.05 μB per atom, changes by −0.04% when squeezed and by +0.04% when stretched, so d ln m/d ln V is 0.02.", "Spin–orbit coupling may invert the bands, and these values, which leave it out, could then be far off.", "The remaining notes are on the crystal's structure and ground state.", "At its size, the gap in r²SCAN is typically 20 to 40% too narrow, by our tests, and can be under half the real one."]}, "run_times": {"this_property": ["r²SCAN relaxation in a fixed cell, 9 runs (28 atoms, 90 k-points, spin-polarised): from 7.7 min (6 steps) to 26 min (7 steps) on 16 vCPUs, summing to 2.4 h.", "r²SCAN single point with band energies, 3 runs (28 atoms, 90 k-points, bands at 39 k-points, spin-polarised): 2.6 to 3.9 min each on 16 vCPUs (AMD EPYC), summing to 9.8 min.", "Together these used 41 vCPU-hours."]}}